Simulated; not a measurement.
{"formula": "Ta2Nb4Si3C3", "space_group": "C2/c", "property": "electric field gradients and quadrupole couplings", "method": {"name": "r²SCAN", "program": "dft", "known_error": "In our tests on 74 crystals, 83 quadrupole couplings of various elements lay typically 10% from the measured ones, and within 25% four times in five, though small ones can be far off."}, "notes": ["The gradients are for atoms at rest. Vzz is the tensor's principal value of largest size. A coupling is the size of eQVzz/h, for the isotope's tabulated quadrupole moment Q (Stone, IAEA, INDC(NDS)-0833, 2021). A site's number counts its element's sites in the structure's order.", "Spin–orbit coupling is left out, which can move the gradients at and beside Ta. In our tests it moved some heavy elements' by next to nothing, and Bi's in Bi₂Se₃ by over half."], "caution": "Some of these results are doubtful; see the notes after them.", "structure": {"cell": {"a": 9.668, "b": 5.584, "c": 12.731, "beta": 104.66}, "sites": [["Ta", "8f", 0.0522, 0.0842, 0.9041], ["Nb", "8f", 0.1158, 0.4181, 0.0976], ["Nb", "8f", 0.2167, 0.4158, 0.4025], ["Si", "4e", 0, 0.5854, 0.25], ["Si", "8f", 0.1655, 0.0823, 0.2498], ["C", "4c", 0.25, 0.25, 0], ["C", "8f", 0.0821, 0.2464, 0.5]], "relaxed_in": "r²SCAN", "starting_structure": "a calculated one from the Open Quantum Materials Database"}, "values": {"sites": {"Ta": {"Vzz_1e21_V_per_m2": 1.57, "asymmetry": 0.3, "isotope": "181Ta", "quadrupole_coupling_size_MHz": 120, "highest_NQR_line_MHz": 25.5}, "Nb1": {"Vzz_1e21_V_per_m2": 0.58, "asymmetry": 0.15, "Vzz_axis": "towards a neighbouring C", "isotope": "93Nb", "quadrupole_coupling_size_MHz": 4.52, "highest_NQR_line_MHz": 0.752}, "Nb2": {"Vzz_1e21_V_per_m2": 0.52, "asymmetry": 0.2, "Vzz_axis": "towards a neighbouring C", "isotope": "93Nb", "quadrupole_coupling_size_MHz": 4.04, "highest_NQR_line_MHz": 0.672}, "Si1": {"Vzz_1e21_V_per_m2": -4.91, "asymmetry": 0.01}, "Si2": {"Vzz_1e21_V_per_m2": -5.0, "asymmetry": 0.01}, "C1": {"Vzz_1e21_V_per_m2": -0.26, "asymmetry": 0.15}, "C2": {"Vzz_1e21_V_per_m2": 0.13, "asymmetry": 0.62}}}, "ground_state": {"method": "r²SCAN", "program": "dft", "energy_above_hull_meV_per_atom": 83, "magnetic_order": "none"}, "notes_on_the_results": {"notes": ["At Nb1, a coarser mesh of k-points changes the gradient by 7%.", "At Nb2, a coarser mesh of k-points changes the gradient by 8%.", "By Löwdin's projections, Nb1's d orbitals hold 4.24 electrons, and dxy + dx²−y² − (dxz + dyz)/2 − dz² is 0.00, with z along the axis of Vzz; Nb2's d orbitals hold 4.24 electrons, and dxy + dx²−y² − (dxz + dyz)/2 − dz² is 0.00, with z along the axis of Vzz. These counts move charge from anions to cations, so they compare only between sites with like neighbours, and to about 0.03 electron. A positive imbalance makes Vzz more positive, but uneven p orbitals, which aren't counted, often outweigh it.", "At Ta, Si1, Si2, C1 and C2, a coarser mesh of k-points may change the gradient by up to a quarter, or by 0.04 × 10²¹ V/m² where it is small."]}, "run_times": {"this_property": ["r²SCAN single point with electric field gradients, 2 runs (24 atoms): 27 s (288 k-points) and 59 s (576 k-points) on 16 vCPUs (Intel Xeon).", "r²SCAN single point (24 atoms, 288 k-points): 23 s on 16 vCPUs (AMD EPYC).", "Together these used 29 vCPU-minutes."]}}